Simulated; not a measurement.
{"formula": "Mg30ZnCrO32", "space_group": "P4/mmm", "property": "band gap", "method": {"name": "HSE06, without phonons or spin–orbit coupling", "program": "dft", "known_error": "In our tests on 44 magnetic insulators of 3d metals, HSE06 missed the measured gap, mostly an edge of absorption, by 0.7 eV on average, and was usually too wide."}, "notes": ["Whether the gap is direct is left open, since the calculated cell is nearly 32 copies of a smaller one, whose bands it folds together.", "Excitations within a partly filled d shell can absorb light far below this gap.", "The remaining notes are on the crystal's structure and ground state.", "r²SCAN+U can choose the wrong magnetic order, or give one to a crystal that really has none."], "caution": "The crystal's structure or ground state is in some doubt; see the notes after the results.", "structure": {"cell": {"a": 8.41, "c": 8.468}, "sites": [["Mg", "1a", 0, 0, 0], ["Mg", "1b", 0, 0, 0.5], ["Mg", "2e", 0, 0.5, 0.5], ["Mg", "2f", 0, 0.5, 0], ["Mg", "4j", 0.25, 0.25, 0], ["Mg", "4k", 0.2496, 0.2496, 0.5], ["Mg", "8s", 0.2502, 0, 0.2497], ["Mg", "8t", 0.2503, 0.5, 0.2474], ["Zn", "1c", 0.5, 0.5, 0], ["Cr", "1d", 0.5, 0.5, 0.5], ["O", "2g", 0, 0, 0.2506], ["O", "2h", 0.5, 0.5, 0.2357], ["O", "4i", 0, 0.5, 0.2516], ["O", "4l", 0.2491, 0, 0], ["O", "4m", 0.2502, 0, 0.5], ["O", "4n", 0.2426, 0.5, 0], ["O", "4o", 0.2506, 0.5, 0.5], ["O", "8r", 0.2503, 0.2503, 0.2503]], "relaxed_in": "r²SCAN+U (U = 1 eV on Cr)", "starting_structure": "a calculated one from the Materials Project"}, "values": {"band_gap_eV": 2.76, "gap_type": null, "least_direct_gap_eV": null, "sizes_of_the_largest_moments_within_atomic_spheres_μB": {"Cr": 3.17}}, "ground_state": {"method": "r²SCAN+U", "program": "dft", "energy_above_hull_meV_per_atom": 27, "band_gap_eV": 1.62, "magnetic_order": "ferromagnetic", "kind_of_order_is_decided_in_this_method": false}, "notes_on_the_results": {"notes": ["The remaining notes are on the crystal's structure and ground state.", "The magnetic order is undecided, since the lowest states are too close to rank with confidence. The spins lie 8.4 Å or more apart and hardly couple, so they would be paramagnetic at all but the lowest temperatures."]}, "run_times": {"this_property": ["HSE06 single point with band energies (64 atoms, 8 k-points, bands at 4 k-points, spin-polarised): 63 s on 32 vCPUs (AMD EPYC)."]}}